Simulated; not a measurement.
{"formula": "SiC3H9Cl", "space_group": "P2_1/m", "property": "orbital make-up of the electronic states", "method": {"name": "r²SCAN+rVV10, with Löwdin's projections of the states", "program": "our DFT code", "known_error": "In our tests on 61 crystals, our DFT code and VASP agreed within 0.05 eV on a centre and 1 point on a share nine times in ten, but another choice of orbitals often changes a share by 10 to 60% of itself, and typically moves a centre by 0.1 eV, or by 0.3 for an early metal's d and 0.7 for a metal's p."}, "notes": ["Our DFT code projects the states on free atoms' orbitals, made orthogonal by Löwdin's method, and our own script averages over energy, so counts and shares are approximate.", "A shell's centre is the mean energy of the middle 80% of its filled states, over all its element's atoms, and its marks are the means around their 10% and 90% points. Its count includes its share of the bonds, so a formally empty shell has one too.", "Energies are from the valence-band top, and states are counted down to −12 eV, or −17 for Si 3p, C 2p and Cl 3p. A shell may have gaps between its marks, so its centre is a mean and needn't be a level. Weight in a distant band can pull a mark far out, and the centre too.", "The shares of the highest filled and the lowest empty state are means over any states that are degenerate with them. Those within 0.3 eV can differ, since a flatter band nearby can outweigh that state.", "The remaining notes are on the crystal's structure and ground state.", "In a crystal of molecules, the gap in r²SCAN+rVV10 was typically 35 to 45% narrower than by G₀W₀ in our tests."], "caution": "Some of these results are doubtful; see the notes after them.", "structure": {"cell": {"a": 6.113, "b": 7.554, "c": 6.532, "beta": 91.5}, "sites": [["Si", "2e", 0.1778, 0.25, 0.3184], ["C", "2e", 0.2688, 0.25, 0.5915], ["C", "4f", 0.2597, 0.0457, 0.1827], ["H", "2e", 0.4475, 0.25, 0.6032], ["H", "4f", 0.1971, 0.0441, 0.0247], ["H", "4f", 0.2099, 0.1323, 0.6697], ["H", "4f", 0.2005, 0.5726, 0.26], ["H", "4f", 0.4382, 0.0379, 0.1796], ["Cl", "2e", 0.8322, 0.25, 0.3176]], "relaxed_in": "r²SCAN+rVV10", "starting_structure": "a measured one from the Crystallography Open Database"}, "values": {"filled_shells": {"Si 3p": {"electrons_per_atom": 1.9, "centre_eV": null, "lower_mark_eV": null, "upper_mark_eV": -0.4}, "C 2p": {"electrons_per_atom": 3.7, "centre_eV": -2.63, "lower_mark_eV": -4.2, "upper_mark_eV": -0.4}, "H 1s": {"electrons_per_atom": 0.8, "centre_eV": -4.98, "lower_mark_eV": -11.1, "upper_mark_eV": -1.8}, "Cl 3p": {"electrons_per_atom": 5.5, "centre_eV": -1.39, "lower_mark_eV": -4.1, "upper_mark_eV": -0.2}}, "shares_within_0.3_eV_of_the_valence_band_top_percent": {"C 2p": 45, "Cl 3p": 39, "Si 3p": 8, "H 1s": 5, "the rest": 3}, "shares_within_0.3_eV_of_the_conduction_band_bottom_percent": {"H 1s": 44, "Si 3p": 4, "C 2p": 1, "Cl 3p": 1, "the rest": 51}, "shares_of_the_highest_filled_state_percent": {"C 2p": 47, "Cl 3p": 36, "Si 3p": 8, "H 1s": 6, "the rest": 3}, "shares_of_the_lowest_empty_state_percent": {"H 1s": 45, "Si 3p": 1, "Cl 3p": 1, "C 2p": 1, "the rest": 52}}, "ground_state": {"method": "r²SCAN+rVV10", "program": "our DFT code", "energy_above_hull_meV_per_atom": 10, "magnetic_order": "none"}, "notes_on_the_results": {"notes": ["Part of Si 3p lies far down, among the s bands, which pull its lower mark down to −12.0 eV, and can pull its centre too, which comes out at −4.19 eV, so neither is given as a value.", "The rest of the states lies in shells that aren't named, such as most elements' outer s, or in no orbital, as between the atoms. At the conduction-band bottom it is so large that the named shells are a poor description.", "The remaining notes are on the crystal's structure and ground state.", "Its volume ends 8% smaller than in the measured structure from which it began. The calculation leaves out thermal and zero-point expansion."]}, "run_times": {"this_property": ["Our DFT code, r²SCAN+rVV10 single point with density of states (28 atoms, 4×4×4 k-mesh, 648-point k-mesh for the density of states): 27 s on 16 vCPUs (AMD EPYC)."]}}